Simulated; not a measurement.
{"formula": "Mg4AgAl", "space_group": "I422", "property": "plasma frequency and Fermi velocity", "method": {"name": "r²SCAN", "program": "The DFT code and BoltzTraP2 26.3.1", "known_error": "In our tests on 28 metals, its plasma frequencies missed the measured ones by 13% in the median and were mostly too high, most of all in the magnets Fe and FeSn, at 1.7 and 2.6 times the measured."}, "notes": ["BoltzTraP2 interpolated the bands from 405 irreducible k-points. The sums over the Fermi surface are at 300 K, without spin–orbit coupling. The plasma frequency is Drude's, unscreened. All electrons are taken to have one mean free path λ, which isn't calculated. Correlations that make electrons heavier are left out."], "values": {"plasma_frequency_eV": 6.24, "rms_fermi_velocity_1e5_m_per_s": 8.85, "resistivity_times_mean_free_path_1e-16_ohm_m2": 11.9, "lowest_plasma_frequency_eV": 5.86, "highest_plasma_frequency_eV": 6.42, "resistivity_times_mean_free_path_along_best_axis_1e-16_ohm_m2": 11.1, "resistivity_times_mean_free_path_along_worst_axis_1e-16_ohm_m2": 13.8}, "structure": {"cell": {"a": 6.799, "c": 5.347}, "sites": [["Mg", "8j", 0.3396, 0.8396, 0.25], ["Ag", "2a", 0, 0, 0], ["Al", "2b", 0, 0, 0.5]], "relaxed_in": "r²SCAN", "starting_structure": "a calculated one from the Alexandria database"}, "ground_state": {"method": "r²SCAN", "program": "dft", "energy_above_hull_meV_per_atom": 31, "magnetic_order": "none"}, "notes_on_the_results": {"notes": ["The plasma frequency is 6.42 eV in the ab plane and 5.86 along c, with a root mean square of 6.24. On their own k-mesh, these sums have 0.39 states per eV and atom at the Fermi level.", "The resistivity times λ is 11.1 × 10⁻¹⁶ Ω m² in the ab plane and 13.8 along c, with a harmonic mean of 11.9."]}, "run_times": {"this_property": ["r²SCAN single point with band energies, 2 runs (6 atoms, 320 k-points): 15 s (bands at 75 k-points) and 20 s (bands at 163 k-points) on 4 vCPUs.", "r²SCAN single point with band energies, 3 runs (6 atoms, 320 k-points): from 7 s (bands at 405 k-points) to 12 s (bands at 320 k-points) on 16 vCPUs (AMD EPYC), summing to 31 s.", "BoltzTraP2, band interpolation and Boltzmann transport, 3 runs (6 atoms, 5 bands): from 9 s (75 irreducible k-points) to 9 s (405 irreducible k-points) on 4 vCPUs (AMD EPYC), summing to 27 s.", "Together these used 12 vCPU-minutes."]}}